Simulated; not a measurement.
{"formula": "Ba2Ag(BO3)2", "space_group": "C2/m", "property": "a calculation that gave no result", "of": {"calculation": "a fit to the energies of spin orders", "settings": {"transition": "Néel"}}, "method": {"name": "a fit to the energies of spin orders, for the crystal as relaxed in r²SCAN", "program": "The DFT code for the ground state"}, "notes": ["The remaining notes are on the crystal's structure and ground state.", "r²SCAN can choose the wrong magnetic order, or give one to a crystal that really has none."], "caution": "The crystal's structure or ground state is in some doubt; see the notes after the results.", "structure": {"cell": {"a": 10.589, "b": 5.175, "c": 6.362, "beta": 115.42}, "sites": [["Ag", "2a", 0, 0, 0], ["Ba", "4i", 0.1963, 0, 0.7003], ["B", "4i", 0.481, 0, 0.2366], ["O", "4i", 0.3405, 0, 0.1606], ["O", "8j", 0.0594, 0.2729, 0.2813]], "relaxed_in": "r²SCAN", "starting_structure": "a calculated one from the Open Quantum Materials Database"}, "ground_state": {"method": "r²SCAN", "program": "dft", "energy_above_hull_meV_per_atom": 0, "magnetic_order": "antiferromagnetic"}, "notes_on_the_results": {"notes": ["The calculation in r²SCAN gave no ordering temperature. The couplings were to be fitted to the energies of collinear orders. 10 runs were made, in cells of up to 22 atoms, of which 8 are left out, for moments that changed their sizes or directions. The k-meshes have 64 to 75 points. That leaves too few to fix the couplings, so there are no values. Spins that turn over or change size with their order don't follow a Heisenberg model.", "The remaining notes are on the crystal's structure and ground state.", "Without a U, the gap in r²SCAN of a compound with moments on an open d shell can be several times too narrow."]}, "run_times": {"this_calculation": ["r²SCAN single point, 18 runs (22 atoms, spin-polarised): from 9 s (64 k-points) to 20 s (75 k-points) on 16 vCPUs (AMD EPYC), summing to 4.2 min."]}}